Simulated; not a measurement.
{"formula": "Tm5Si3C", "space_group": "P6_3/mcm", "property": "Bader charges", "method": {"name": "r²SCAN, with Bader's analysis of the density", "program": "our DFT code", "known_error": "In our tests on ten compounds of lanthanides with 4f in the core, our DFT code's charge on the lanthanide was 0.03 to 0.08 e higher than VASP's, and no other element's differed by more."}, "notes": ["Sites are numbered by element in the order of the structure's list, and are given only where an element's atoms differ by 0.05 e or more.", "A Bader charge is not an oxidation state: in a salt it's usually smaller, and in an alloy it also counts how the atoms share the space.", "Our own script averages the atoms' charges, and gives any maximum of the density on a bond between two like atoms of a non-metal or metalloid to those atoms.", "Electrons between the atoms, as in an electride, count as an atom's unless the density has a maximum there.", "The remaining notes are on the crystal's structure and ground state.", "Tm is calculated as trivalent, with its 4f electrons held in the core, so their moment and levels are left out. Its PAW file is pslibrary's, regenerated with an added f projector that was set by agreement with VASP."], "values": {"mean_charges_e": {"Tm": 1.56, "Si": -1.92, "C": -2.06}, "charges_of_unlike_sites_e": {"Tm1": 1.47, "Tm2": 1.63}, "mean_basin_volumes_Å3": {"Tm": 15.9, "Si": 30.5, "C": 16.4}}, "structure": {"cell": {"a": 8.28, "c": 6.314}, "sites": [["Tm", "4d", "1/3", "2/3", 0], ["Tm", "6g", 0.2212, 0, 0.25], ["Si", "6g", 0.5891, 0, 0.25], ["C", "2b", 0, 0, 0]], "relaxed_in": "r²SCAN", "starting_structure": "a calculated one from the Materials Project"}, "ground_state": {"method": "r²SCAN", "program": "our DFT code", "energy_above_hull_meV_per_atom": 33, "magnetic_order_without_4f_moments": "none"}, "run_times": {"this_property": ["Our DFT code, r²SCAN single point with Bader charges (18 atoms, 288 k-points): 38 s on 4 vCPUs (AMD EPYC)."]}}